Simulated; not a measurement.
{"formula": "LiAgUTe3", "space_group": "Cmcm", "property": "effective masses", "method": {"name": "r²SCAN+rVV10 without spin–orbit coupling or phonons, as the bare bands' conductivity masses, averaged over each edge's carriers at 300 K", "program": "The DFT code and BoltzTraP2 26.3.1", "known_error": "We have no test on magnets or on f bands, whose masses depend strongly on the functional."}, "notes": ["The layers lie in the ac plane.", "A carrier's mass is the harmonic mean over directions.", "The distance to the next band is the least at one k-point, among the states within 0.1 eV of the edge.", "The moments are held in their order, which a real crystal may have lost at 300 K. Another order, even of nearly the same energy, can halve or double a heavy mass.", "In reality an actinide's 5f bands are much changed by spin–orbit coupling and by correlation, which are left out, so the figures for any edge that is made of them are only a rough guide.", "The remaining notes are on the crystal's structure and ground state.", "A partly filled 5f shell has several states in r²SCAN, and a calculation can end in one that is up to 0.1 eV per atom above the lowest, with another gap and another ranking of the magnetic orders.", "The ground state's moments on uranium are the spins alone, without the orbital moments that spin–orbit coupling brings. The real moments on uranium, and their order, may be quite different, or they may vanish.", "r²SCAN+rVV10 can choose the wrong magnetic order, or give one to a crystal that really has none."], "caution": "Some of these results are doubtful; see the notes after them.", "values": {"electron_mass_mₑ": 2.2, "electron_masses_by_direction_mₑ": {"along c": 1.5, "along a": 1.7, "along b": 7.4}, "electron_mass_within_layers_mₑ": 1.6, "electron_density_of_states_mass_mₑ": 2.5, "effective_density_of_conduction_states_at_300_K_per_cm3": 1e+20, "distance_to_the_next_conduction_band_of_its_spin_eV": 0.17, "hole_mass_mₑ": 2.4, "hole_masses_by_direction_mₑ": {"along c": 0.93, "along a": 6.8, "along b": 20}, "hole_mass_within_layers_mₑ": 1.6, "hole_density_of_states_mass_mₑ": 4.7, "effective_density_of_valence_states_at_300_K_per_cm3": 2.6e+20, "distance_to_the_next_valence_band_of_its_spin_eV": 0.0}, "structure": {"cell": {"a": 4.275, "b": 14.579, "c": 11.294}, "sites": [["Li", "4c", 0, 0.187, 0.25], ["Ag", "4c", 0, 0.5251, 0.25], ["U", "4a", 0, 0, 0], ["Te", "4c", 0, 0.9054, 0.25], ["Te", "8f", 0, 0.3549, 0.5625]], "relaxed_in": "r²SCAN+rVV10", "starting_structure": "a calculated one from the Open Quantum Materials Database"}, "ground_state": {"method": "r²SCAN+rVV10", "program": "dft", "energy_above_hull_meV_per_atom": 66, "magnetic_order": "antiferromagnetic"}, "notes_on_the_results": {"notes": ["The gap of these bands, 0.45 eV, is well under HSE06's, 1.17, so their edges may be other states than the real ones, or have other shapes.", "The magnetic cell is twice as large as the crystal's primitive cell. That folds the bands, so the next band can be the same one, brought from another wavevector.", "The remaining notes are on the crystal's structure and ground state.", "The ground state's band edges weren't searched for again with spin–orbit coupling, so its gap with that may be too wide.", "In r²SCAN+rVV10, a gap as narrow as this crystal's is often half the real one, or less."]}, "run_times": {"this_property": ["r²SCAN+rVV10 single point with band energies, 6 runs (24 atoms, 72 k-points, spin-polarised): from 64 s (bands at 1 k-point) to 8.6 min (bands at 320 k-points) on 16 vCPUs, summing to 30 min.", "BoltzTraP2, band interpolation and Boltzmann transport (24 atoms, 26 bands, 476 irreducible k-points): 8 s on 4 vCPUs (AMD EPYC).", "Together these used 7.9 vCPU-hours."]}}